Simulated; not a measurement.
{"formula": "LaTeCl", "space_group": "P4/nmm", "property": "infrared spectrum", "method": {"name": "r²SCAN+rVV10, from the harmonic vibrations at Γ and the Born charges, with the response to a field in r²SCAN", "program": "dft", "known_error": "In our tests of r²SCAN on 200 measured infrared and Raman lines of 41 crystals, half of the frequencies were within 1.6% and nine in ten within 7%, soft ones worst, but no intensity was compared with a measurement."}, "notes": ["By symmetry, the optical modes are 2A1g + B1g + 3Eg, seen in Raman spectra alone; and 2A2u + 2Eu, seen in infrared spectra alone.", "The lines are at their harmonic, transverse frequencies. Stability away from Γ wasn't calculated. Intensities are areas, averaged over directions and for a mole of the formula as it's written. A relative one has the largest as 100, and is null where symmetry forbids the line. Brackets give the direction of the field that is absorbed. Only the main shares of the kinetic energy are given. A line with no motion named may still stretch bonds.", "The values leave out spin–orbit coupling.", "The remaining notes are on the crystal's structure and ground state.", "With spin–orbit coupling a gap in r²SCAN+rVV10 is usually too narrow, so it needn't be nearer the real one than the gap without."], "caution": "The crystal's structure or ground state is in some doubt; see the notes after the results.", "values": {"infrared_active_lines": 4, "strongest_line_cm-1": 143, "its_intensity_km_per_mol": 321, "total_intensity_km_per_mol": 792, "highest_polar_longitudinal_frequency_cm-1": 247, "lines": [{"frequency_cm-1": 63, "symmetry": "Eg", "relative_intensity": null, "raman_active": true, "kinetic_energy": "La 66%, Te 33%"}, {"frequency_cm-1": 99, "symmetry": "Eu (⊥ c)", "relative_intensity": 55, "raman_active": false, "kinetic_energy": "Te 57%, La 28%"}, {"frequency_cm-1": 109, "symmetry": "Eg", "relative_intensity": null, "raman_active": true, "kinetic_energy": "Te 66%, La 33%"}, {"frequency_cm-1": 113, "symmetry": "A1g", "relative_intensity": null, "raman_active": true, "kinetic_energy": "Te 96%"}, {"frequency_cm-1": 127, "symmetry": "A2u (∥ c)", "relative_intensity": 40, "raman_active": false, "kinetic_energy": "Te 50%, La 50%"}, {"frequency_cm-1": 139, "symmetry": "A1g", "relative_intensity": null, "raman_active": true, "kinetic_energy": "La 96%"}, {"frequency_cm-1": 143, "symmetry": "Eu (⊥ c)", "relative_intensity": 100, "raman_active": false, "kinetic_energy": "Cl 74%, La 26%", "motion": "stretches La–Cl"}, {"frequency_cm-1": 155, "symmetry": "B1g", "relative_intensity": null, "raman_active": true, "kinetic_energy": "Cl 100%", "motion": "stretches La–Cl"}, {"frequency_cm-1": 202, "symmetry": "A2u (∥ c)", "relative_intensity": 53, "raman_active": false, "kinetic_energy": "Cl 88%", "motion": "stretches La–Cl"}, {"frequency_cm-1": 241, "symmetry": "Eg", "relative_intensity": null, "raman_active": true, "kinetic_energy": "Cl 99%", "motion": "stretches La–Cl"}]}, "structure": {"origin_choice": 2, "cell": {"a": 4.535, "c": 8.274}, "sites": [["La", "2c", 0.25, 0.25, 0.241], ["Te", "2c", 0.25, 0.25, 0.6389], ["Cl", "2a", 0.75, 0.25, 0]], "relaxed_in": "r²SCAN+rVV10", "starting_structure": "a calculated one from the Materials Project"}, "ground_state": {"method": "r²SCAN+rVV10", "program": "dft", "energy_above_hull_meV_per_atom": 0, "magnetic_order": "none"}, "notes_on_the_results": {"notes": ["The Born charges, as means over directions and each element's atoms, are 4.21 for La, −2.47 for Te and −1.74 for Cl.", "The remaining notes are on the crystal's structure and ground state.", "At its size, the gap in r²SCAN+rVV10 is typically 20 to 40% too narrow, by our tests, and can be under half the real one."]}, "run_times": {"this_property": ["r²SCAN+rVV10 finite-difference Γ-point phonons with their ground state (6 atoms, 128 k-points): 36 s on 16 vCPUs (AMD EPYC).", "r²SCAN DFPT permittivity and Born charges with their ground state (6 atoms, 128 k-points, 128-point k-mesh for the field's response in a reduced basis): 1.8 min on 4 vCPUs (AMD EPYC).", "Together these used 17 vCPU-minutes."]}}